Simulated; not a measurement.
{"formula": "CaNb2O3(PO4)2", "space_group": "C2/c", "property": "phonon spectrum", "method": {"name": "harmonic phonons by finite displacements in r²SCAN", "program": "The DFT code for the forces and phonopy 4.13 for the interpolation, with our own scripts for the force constants and sums", "known_error": "In our tests of r²SCAN on insulators without moments, the highest optical frequency at Γ, without any longitudinal shift, was typically 1.3% from the measured one (91 crystals) and the entropy at 298 K 1.2% (62), with nine in ten within about 6 and 4%, but one soft polar mode was 30% too low."}, "notes": ["The force constants are from frozen waves at 6 distinct wavevectors, on a superlattice that is at least 10 Å across.", "The LO–TO splitting is from Born charges and ε∞ found by perturbation theory with r²SCAN.", "The optical frequencies at Γ are without the shift of the longitudinal modes.", "The sums over the modes are given whether or not the crystal survives to each temperature, and leave out anharmonicity and thermal expansion.", "An instability between the calculated wavevectors could be missed, as could a weak one to a uniform strain.", "The Debye temperature is that of a Debye spectrum with the same mean frequency, and can lie far from the usual one, which rests on the sound waves.", "The dispersion's lines are in the reciprocal axes of the conventional cell, and run from Γ up to the wave that doubles the primitive cell. A point with * is interpolated, which is least sure for the lowest branches, and can make a real mode imaginary. At ζ = 0 the longitudinal modes have their shift for that direction. Only the lowest and the highest modes are listed, and … stands for the rest.", "Wavevectors q are in the reciprocal axes of the conventional cell.", "The remaining notes are on the crystal's structure and ground state.", "In a wide-gap oxide of Ti, V, Nb, Ta, Mo or W, the gap in r²SCAN is typically 0 to 15% below the measured edge of absorption, by our tests."], "structure": {"cell": {"a": 14.952, "b": 10.811, "c": 5.231, "beta": 93.72}, "sites": [["Ca", "4e", 0, 0.106, 0.25], ["Nb", "8f", 0.1246, 0.3804, 0.2377], ["P", "8f", 0.1476, 0.1671, 0.7452], ["O", "4e", 0, 0.3327, 0.25], ["O", "8f", 0.0842, 0.0689, 0.6342], ["O", "8f", 0.1117, 0.4751, 0.9267], ["O", "8f", 0.1191, 0.2141, 0.006], ["O", "8f", 0.1495, 0.2752, 0.5526], ["O", "8f", 0.2439, 0.1155, 0.7862]], "relaxed_in": "r²SCAN", "starting_structure": "a calculated one from the Materials Project"}, "values": {"has_imaginary_modes": false, "highest_frequency_cm-1": 1196, "optical_frequencies_at_gamma_cm-1": [65, 70, 83, 97, 114, 119, 127, 132, 139, 145, 153, 155, 165, 165, 172, 179, 181, 187, 198, 200, 207, 209, 214, 224, 225, 225, 238, 241, 247, 252, 253, 253, 260, 274, 277, 280, 288, 295, 305, 307, 311, 330, 332, 334, 341, 381, 382, 389, 393, 407, 414, 421, 422, 437, 447, 448, 449, 466, 466, 535, 543, 546, 548, 562, 562, 564, 568, 581, 590, 597, 619, 620, 628, 633, 671, 784, 895, 939, 945, 972, 973, 977, 980, 1022, 1030, 1051, 1052, 1085, 1087, 1114, 1116, 1117, 1179], "highest_longitudinal_frequency_at_gamma_cm-1": 1196, "frequencies_at_zone_boundary_cm-1": {"q = (1/2, 1/2, 0)": [57, 67, 68, 73, 94, 102, 106, 114, 116, 124, 126, 133, 142, 142, 150, 150, 163, 173, 174, 186, 190, 190, 200, 206, 209, 221, 224, 228, 234, 236, 238, 240, 254, 255, 267, 270, 270, 277, 283, 293, 297, 311, 312, 323, 328, 340, 342, 355, 380, 385, 388, 404, 411, 419, 423, 432, 437, 444, 448, 454, 467, 468, 533, 540, 549, 552, 559, 563, 572, 573, 579, 590, 595, 616, 622, 630, 631, 699, 888, 902, 942, 942, 972, 976, 978, 978, 1027, 1035, 1051, 1052, 1088, 1102, 1112, 1118, 1180, 1181], "q = (1, 0, 0)": [62, 64, 76, 76, 85, 89, 111, 111, 124, 127, 138, 140, 146, 147, 155, 155, 161, 167, 169, 184, 191, 197, 202, 210, 215, 220, 221, 221, 231, 235, 238, 239, 249, 256, 256, 273, 279, 286, 289, 292, 294, 300, 300, 302, 320, 338, 346, 352, 384, 388, 398, 403, 411, 416, 416, 428, 441, 446, 453, 454, 462, 476, 529, 546, 546, 556, 561, 563, 563, 581, 585, 588, 594, 618, 621, 624, 636, 790, 801, 900, 945, 946, 971, 974, 977, 981, 1017, 1036, 1051, 1051, 1076, 1101, 1129, 1130, 1161, 1196], "q = (1, 0, 1/2)": [73, 73, 83, 83, 96, 96, 103, 103, 126, 126, 146, 146, 161, 161, 167, 167, 182, 182, 186, 186, 200, 200, 208, 208, 217, 217, 228, 228, 233, 233, 256, 256, 260, 260, 264, 264, 273, 273, 282, 282, 301, 301, 306, 306, 316, 316, 354, 354, 378, 378, 392, 392, 405, 405, 427, 427, 437, 437, 458, 458, 466, 466, 538, 538, 556, 556, 563, 563, 575, 575, 594, 594, 626, 626, 635, 635, 728, 728, 768, 768, 942, 942, 973, 973, 1023, 1023, 1027, 1027, 1084, 1084, 1094, 1094, 1111, 1111, 1150, 1150], "q = (1/2, 1/2, 1/2)": [76, 78, 78, 91, 107, 117, 119, 124, 127, 132, 137, 137, 149, 162, 167, 170, 172, 183, 184, 193, 196, 196, 200, 204, 207, 222, 224, 224, 232, 240, 241, 250, 257, 266, 268, 273, 277, 277, 286, 293, 298, 302, 307, 314, 322, 329, 345, 351, 377, 381, 391, 395, 398, 406, 417, 432, 436, 445, 450, 451, 461, 470, 535, 540, 556, 556, 563, 572, 577, 581, 582, 602, 627, 628, 632, 633, 730, 742, 755, 770, 942, 943, 972, 973, 1023, 1023, 1025, 1030, 1073, 1087, 1092, 1097, 1117, 1121, 1136, 1152], "q = (0, 0, 1/2)": [84, 84, 92, 92, 103, 103, 129, 129, 138, 138, 148, 148, 158, 158, 164, 164, 175, 175, 183, 183, 192, 192, 202, 202, 221, 221, 223, 223, 236, 236, 253, 253, 257, 257, 259, 259, 269, 269, 293, 293, 298, 298, 310, 310, 337, 337, 350, 350, 381, 381, 393, 393, 396, 396, 431, 431, 433, 433, 452, 452, 469, 469, 535, 535, 558, 558, 567, 567, 575, 575, 594, 594, 629, 629, 632, 632, 742, 742, 757, 757, 942, 942, 973, 973, 1021, 1021, 1029, 1029, 1075, 1075, 1108, 1108, 1122, 1122, 1136, 1136]}, "dispersion_cm-1": {"(ζ, 0, 0)": {"ζ = 0": [0, 0, 0, 65, 70, 83, 99, 114, 119, 128, 132, 139, 145, 153, 155, 165, 165, 172, "…", 1111, 1116, 1117, 1179, 1193], "ζ = 1/2*": [39, 41, 70, 77, 84, 99, 101, 113, 121, 128, 130, 136, 137, 143, 145, "…", 1106, 1119, 1126, 1172, 1195], "ζ = 1": [62, 64, 76, 77, 85, 89, 111, 111, 124, 127, 138, 140, 146, 147, 155, "…", 1101, 1129, 1130, 1161, 1196]}, "(0, ζ, 0)": {"ζ = 0": [0, 0, 0, 65, 70, 83, 97, 114, 119, 127, 139, 139, 145, 153, 155, 165, 165, "…", 1091, 1114, 1117, 1176, 1179], "ζ = 1/2*": [49, 54, 72, 74, 85, 89, 99, 114, 116, 124, 132, 139, 140, 156, 158, "…", 1105, 1109, 1129, 1169, 1185], "ζ = 1": [62, 64, 76, 77, 85, 89, 111, 111, 124, 127, 138, 140, 146, 147, 155, "…", 1101, 1129, 1130, 1161, 1196]}, "(0, 0, ζ)": {"ζ = 0": [0, 0, 0, 65, 70, 83, 101, 114, 119, 130, 132, 139, 145, 153, 155, 165, 166, "…", 1114, 1116, 1117, 1145, 1179], "ζ = 1/4*": [51, 53, 79, 86, 93, 105, 110, 123, 123, 131, 142, 145, 151, 155, 158, "…", 1101, 1117, 1126, 1142, 1159], "ζ = 1/2": [84, 84, 92, 92, 103, 103, 129, 129, 138, 138, 148, 148, 158, 158, 164, 164, 175, 175, 183, 183, 192, 192, 202, 202, 221, 221, 223, 223, 236, 236, "…", 1029, 1029, 1075, 1075, 1108, 1108, 1122, 1122, 1136, 1136]}}, "density_of_states": {"bin_width_cm-1": 100, "percent_of_modes": [5, 18, 20, 11, 11, 11, 5, 2, 1, 5, 7, 5]}, "mean_frequency_cm-1": 457, "mean_frequency_by_element_cm-1": {"Ca": 209, "Nb": 257, "P": 643, "O": 482}, "debye_temperature_of_the_mean_frequency_K": 877, "widest_gap_cm-1": 47, "branch_groups": [{"branches": 48, "range_cm-1": [0, 365], "kinetic_energy_percent": {"O": 62, "Nb": 19, "Ca": 12}}, {"branches": 14, "range_cm-1": [374, 482], "kinetic_energy_percent": {"O": 82, "Nb": 16}}, {"branches": 18, "range_cm-1": [529, 920], "kinetic_energy_percent": {"O": 73, "P": 23}}, {"branches": 2, "range_cm-1": [937, 949], "kinetic_energy_percent": {"O": 66, "P": 34}}, {"branches": 14, "range_cm-1": [971, 1196], "kinetic_energy_percent": {"O": 74, "P": 25}}], "zero_point_energy_meV_per_atom": 85.0, "vibrational_free_energy_meV_per_atom": {"50 K": 85, "100 K": 84, "200 K": 76, "298 K": 62, "600 K": -14, "1000 K": -168}, "vibrational_entropy_J_per_K_mol_atoms": {"50 K": 1.0, "100 K": 4.0, "200 K": 10.9, "298 K": 16.9, "600 K": 30.7, "1000 K": 42.4}, "isochoric_heat_capacity_J_per_K_mol_atoms": {"50 K": 2.3, "100 K": 6.8, "200 K": 13.3, "298 K": 17.0, "600 K": 21.9, "1000 K": 23.7}, "isochoric_specific_heat_at_298_K_J_per_g_K": 0.586, "mean_on_site_force_constant_N_per_m": {"Ca": 123, "Nb": 513, "P": 980, "O": 311}, "rms_displacement_along_one_axis_at_298_K_Å": {"Ca": 0.091, "Nb": 0.067, "P": 0.067, "O": 0.097}, "rms_displacement_along_one_axis_at_0_K_Å": {"Ca": 0.05, "Nb": 0.033, "P": 0.039, "O": 0.06}, "rms_displacement_by_axis_at_298_K_Å": {"Ca": {"a": 0.099, "b": 0.081, "c": 0.091}, "Nb": {"a": 0.064, "b": 0.067, "c": 0.069}, "P": {"a": 0.064, "b": 0.072, "c": 0.063}, "O": {"a": 0.1, "b": 0.096, "c": 0.094}}}, "ground_state": {"method": "r²SCAN", "program": "dft", "energy_above_hull_meV_per_atom": 0, "magnetic_order": "none"}, "notes_on_the_results": {"notes": ["The zone's boundary is listed only where a wave doubles the cell. The softest mode there has 58% of its kinetic energy on Nb and 32% on O, and moves the atoms mostly along c."]}, "run_times": {"this_property": ["r²SCAN single point, 220 runs: from 15 s (32 atoms, 64 k-points) to 75 s (64 atoms, 32 k-points) on 16 vCPUs (AMD EPYC), summing to 2.6 h.", "r²SCAN DFPT permittivity and Born charges with their ground state (32 atoms, 30 k-points, further k-points of its own for the field's response): 64 s on 16 vCPUs (AMD EPYC).", "phonopy, phonon spectrum and thermal properties from given force constants (32 atoms): 12 s on 4 vCPUs (AMD EPYC).", "phonopy, phonon density of states from given force constants (32 atoms): 6 s on 4 vCPUs (AMD EPYC).", "phonopy, phonon dispersion from given force constants (32 atoms): 2 s on 4 vCPUs (AMD EPYC).", "Together these used 43 vCPU-hours."]}}